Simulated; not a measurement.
{"formula": "La4B4ICl4", "space_group": "C2/m", "property": "relaxed structure and formation energy", "method": {"name": "r²SCAN+rVV10", "program": "dft"}, "notes": ["A learned potential took the relaxation's first steps, and DFT finished it. No distortion of lower symmetry was looked for, except any that an order of spins or orbitals brings, so the crystal may be unstable against one.", "The values with spin–orbit coupling rest on a further run, with no atom moved. All the others leave it out.", "The hull is built from a list of measured and predicted phases of these elements, in the same method. Most of those were relaxed by a learned potential and then loosely by DFT, which in a few left the potential's cell as it was.", "The states at the Fermi level are averaged over about 0.1 eV.", "A label such as La1 counts that element's sites, in the structure's order.", "Our list of phases has no other structure of this formula, so none was compared."], "values": {"formation_energy_eV_per_atom": -1.706, "energy_above_hull_meV_per_atom": 0, "cohesive_energy_eV_per_atom": 5.46, "band_gap_eV": 0.0, "states_at_fermi_level_per_eV_per_atom": 0.07, "unenhanced_sommerfeld_coefficient_mJ_per_K2_per_mol_of_atoms": 0.16, "density_g_per_cm3": 4.78, "volume_Å3_per_atom": 23.16, "magnetic_order": "none", "formation_energy_with_spin_orbit_eV_per_atom": -1.703, "band_gap_with_spin_orbit_eV": 0.0, "states_at_fermi_level_with_spin_orbit_per_eV_per_atom": 0.07, "dimensions_of_bonding": 3, "is_polar": false, "nearest_neighbours_Å": {"B–B": 1.59, "La–B": 2.66, "La–Cl": 2.93, "La–I": 3.49}, "neighbours": {"La1": "4 B (1 at 2.66, 1 at 2.67 and 2 at 2.82 Å) and 5 Cl (2 at 2.93, 2 at 3.01 and 1 at 3.11 Å)", "La2": "4 B (2 at 2.66 and 2 at 2.68 Å), 4 Cl (1 at 3.07, 1 at 3.08 and 2 at 3.58 Å) and 2 I at 3.49 Å", "B1": "3 B (1 at 1.59 and 2 at 1.67 Å) and 4 La (2 at 2.68 and 2 at 2.82 Å)", "B2": "3 B (2 at 1.67 and 1 at 1.98 Å, the nearest two 107° apart) and 4 La (3 at 2.66 and 1 at 2.67 Å)", "I": "4 La at 3.49 Å", "Cl1": "5 La (2 at 3.01, 1 at 3.08 and 2 at 3.58 Å)", "Cl2": "4 La (2 at 2.93, 1 at 3.07 and 1 at 3.11 Å)"}, "lowest_mixture_of_other_formulas": [{"formula": "La4B4Cl5", "space_group": "C2/m", "share_of_atoms": 0.8, "formation_energy_eV_per_atom": -1.806, "structure_is_from": "the Materials Project"}, {"formula": "La4B4I5", "space_group": "C2/m", "share_of_atoms": 0.2, "formation_energy_eV_per_atom": -1.301, "structure_is_from": "the Materials Project"}], "energy_above_that_mixture_meV_per_atom": -1}, "structure": {"cell": {"a": 17.806, "b": 4.288, "c": 10.012, "beta": 128.02}, "sites": [["La", "4i", 0.1655, 0, 0.0959], ["La", "4i", 0.4362, 0, 0.6902], ["B", "4g", 0, 0.3148, 0], ["B", "4i", 0.0243, 0, 0.1194], ["I", "2c", 0, 0, 0.5], ["Cl", "4i", 0.2467, 0, 0.6373], ["Cl", "4i", 0.347, 0, 0.1168]], "relaxed_in": "r²SCAN+rVV10", "before_relaxation": {"source": "a calculated one, made by putting other elements into a structure from the Materials Project or the Crystallography Open Database and relaxing it with the learned potential PET-OMat", "space_group": "C2/m", "cell": {"a": 17.853, "b": 4.324, "c": 10.125, "beta": 122.15}, "sites": [["La", "4i", 0.159, 0, 0.0884], ["La", "4i", 0.4536, 0, 0.7159], ["B", "4g", 0, 0.3156, 0], ["B", "4i", 0.0165, 0, 0.1074], ["I", "2c", 0, 0, 0.5], ["Cl", "4i", 0.2725, 0, 0.6709], ["Cl", "4i", 0.3442, 0, 0.1186]]}}, "notes_on_the_results": {"notes": ["Through its 5 Cl, La1 shares edges with 5 La, and corners with 7 La (La–Cl–La 86 to 157°). Through its 2 I and 4 Cl, La2 shares edges with 6 La, and corners with 9 La (La–Cl/I–La 86 to 180°). That count leaves out B.", "The formation energy is relative to double hcp La, α-rhombohedral B, solid I₂ and Cl₂ molecules.", "No lower state came from starting with parallel spins."], "on_the_method": {"known_error": "On compounds with a large volume per atom in our tests, it missed measured formation enthalpies by 0.06 eV per atom and volumes by 1.7% on average. Its competing phases and elements may have used any of our builds. Put on one zero, their energies agreed within 0.13 meV per atom in nine of ten, but about one magnetic run in fifty ended in another state."}}, "run_times": {"relaxation_and_ground_state": ["The learned potential PET-MAD, first guess at the structure, which DFT may not use (13 atoms): 13 s on 4 vCPUs (AMD EPYC).", "r²SCAN+rVV10 single point (13 atoms, 36 k-points, spin-polarised): 34 s on 4 vCPUs (Intel Xeon).", "r²SCAN+rVV10 single point, 4 runs (13 atoms): from 11 s (120 k-points, light settings) to 20 s (120 k-points, spin-polarised, light settings) on 16 vCPUs (Intel Xeon), summing to 53 s.", "r²SCAN+rVV10 relaxation, 2 runs (13 atoms): 21 s (135 k-points, 6 steps) and 23 s (120 k-points, 9 steps) on 16 vCPUs (Intel Xeon).", "r²SCAN+rVV10 single point with band energies (13 atoms, 144 k-points, bands at 225 k-points): 29 s on 16 vCPUs (Intel Xeon).", "r²SCAN+rVV10 single point with density of states (13 atoms, 81 k-points, 648-point k-mesh for the density of states): 15 s on 16 vCPUs (Intel Xeon).", "r²SCAN+rVV10+SOC single point with density of states (13 atoms, 81 k-points, 648-point k-mesh for the density of states): 29 s on 16 vCPUs (AMD EPYC).", "Together these used 48 vCPU-minutes."]}}